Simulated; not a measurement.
{"formula": "Ag4MnSe4", "space_group": "I-42m", "property": "relaxed structure and formation energy", "method": {"name": "r²SCAN", "program": "dft", "known_error": "On magnetic metals in our tests, it missed measured formation enthalpies by 0.08 eV per atom and volumes by 2% on average. Its competing phases and elements may have used any of our builds. Put on one zero, their energies agreed within 0.13 meV per atom in nine of ten, but about one magnetic run in fifty ended in another state."}, "notes": ["A learned potential took the relaxation's first steps, and DFT finished it. No distortion of lower symmetry was looked for, except any that an order of spins or orbitals brings, so the crystal may be unstable against one.", "The hull is built from a list of measured and predicted phases of these elements, in the same method. Most of those were relaxed by a learned potential and then loosely by DFT, which in a few left the potential's cell as it was.", "In our tests the cohesive energies of 22 transition metals missed by 0.4 eV per atom on average, and a compound carries its elements' errors in proportion.", "The states at the Fermi level are averaged over about 0.1 eV.", "A label such as Ag1 counts that element's sites, in the structure's order.", "The formation energy is relative to fcc Ag, antiferromagnetic δ-Mn (lower in r²SCAN than its usual form) and trigonal Se.", "Our list of phases has no other structure of this formula, so none was compared.", "r²SCAN can give a metal moments that are too large, or that the real one lacks, and can choose the wrong order."], "structure": {"cell": {"a": 6.076, "c": 10.967}, "sites": [["Ag", "4c", 0, 0.5, 0], ["Ag", "4e", 0, 0, 0.369], ["Mn", "2a", 0, 0, 0], ["Se", "8i", 0.2037, 0.2037, 0.1477]], "relaxed_in": "r²SCAN", "before_relaxation": {"source": "a calculated one from the Alexandria database", "space_group": "I-42m", "cell": {"a": 6.048, "c": 11.197}, "sites": [["Ag", "4c", 0, 0.5, 0], ["Ag", "4e", 0, 0, 0.3704], ["Mn", "2a", 0, 0, 0], ["Se", "8i", 0.1986, 0.1986, 0.1475]]}}, "values": {"formation_energy_eV_per_atom": -0.231, "energy_above_hull_meV_per_atom": 82, "cohesive_energy_eV_per_atom": 2.99, "band_gap_eV": 0.0, "states_at_fermi_level_per_eV_per_atom": 0.21, "unenhanced_sommerfeld_coefficient_mJ_per_K2_per_mol_of_atoms": 0.5, "density_g_per_cm3": 6.58, "volume_Å3_per_atom": 22.5, "magnetic_order": "ferromagnetic", "kind_of_order_is_decided_in_this_method": true, "net_moment_μB_per_formula_unit": 3.06, "dimensions_of_bonding": 3, "is_polar": false, "nearest_neighbours_Å": {"Mn–Se": 2.38, "Ag–Se": 2.55}, "neighbours": {"Ag1": "4 Se at 2.72 Å, 2 Mn at 3.04 Å and 4 Ag at 3.36 Å [AgSe₄ tetrahedron, angles 97 to 126°]", "Ag2": "4 Se (2 at 2.55 and 2 at 2.99 Å, the nearest two 172° apart) and 5 Ag (1 at 2.87 and 4 at 3.36 Å)", "Mn": "4 Se at 2.38 Å and 4 Ag at 3.04 Å [MnSe₄ tetrahedron, angles 94 to 117°]", "Se": "1 Mn at 2.38 Å and 4 Ag (1 at 2.55, 2 at 2.72 and 1 at 2.99 Å)"}, "lowest_mixture_of_other_formulas": [{"formula": "Ag2Se", "space_group": "P2_12_12_1", "share_of_atoms": 0.667, "formation_energy_eV_per_atom": -0.132, "structure_is_from": "the Materials Project"}, {"formula": "MnSe2", "space_group": "P-3m1", "share_of_atoms": 0.333, "formation_energy_eV_per_atom": -0.675, "structure_is_by_analogy": true}], "energy_above_that_mixture_meV_per_atom": 82}, "notes_on_the_results": {"notes": ["Through its 4 Se, Ag1 shares edges with 2 Mn, and corners with 12 Ag (Ag–Se–Ag 79 to 125°). Through its 4 Se, Ag2 shares an edge with 1 Mn, and corners with 12 Ag (Ag–Se–Ag 79 to 130°) and 2 Mn. Through its 4 Se, Mn shares edges with 6 Ag, and corners with 4 Ag.", "The strongest bonds, judged by their lengths, form a three-dimensional network, which would be layers without the Ag–Se bonds of 2.99 Å or more.", "The MnSe₂ in the mixture lies 46 meV per atom below a measured form, which is in space group Pa-3 (COD 1010097).", "It has no gap, as the valence and conduction bands overlap, by at least 0.24 eV."]}, "run_times": {"relaxation_and_ground_state": ["The learned potential PET-OMat, first guess at the structure, which DFT may not use (9 atoms): 7 s on 4 vCPUs (Intel Xeon).", "r²SCAN single point, 4 runs (9 atoms, spin-polarised): from 19 s (75 k-points) to 59 s (432 k-points) on 4 vCPUs (AMD EPYC), summing to 2.2 min.", "r²SCAN single point, 5 runs (spin-polarised, light settings): from 18 s (9 atoms, 8×8×8 k-mesh) to 2.2 min (36 atoms, 128 k-points) on 16 vCPUs (AMD EPYC), summing to 4.1 min.", "r²SCAN relaxation, 2 runs (spin-polarised, 5 steps): 19 s (9 atoms, 200 k-points) and 63 s (18 atoms, 108 k-points) on 16 vCPUs (AMD EPYC).", "r²SCAN single point (18 atoms, 240 k-points, spin-polarised): 49 s on 16 vCPUs (AMD EPYC).", "r²SCAN single point with band energies, 5 runs (9 atoms, 432 k-points, spin-polarised): from 15 s (bands at 7 k-points) to 49 s (bands at 337 k-points) on 16 vCPUs (AMD EPYC), summing to 2.1 min.", "Together these used 2.4 vCPU-hours."]}}